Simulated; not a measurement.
{"formula": "C11H17NO", "space_group": "C2", "property": "band gap under pressure", "method": {"name": "r²SCAN+rVV10, from cells of slightly less and more volume with the shape and atoms relaxed, at 0 K", "program": "dft", "known_error": "In our tests of r²SCAN on nine mostly stiff crystals without moments, the gap's dE/d ln V was on average 1.0 eV from the measured one and its dE/dP 7 meV per GPa, though a soft crystal's error per GPa can be many times that."}, "notes": ["Its molecules, chains or layers are only weakly bound to one another, so the modulus, and any slope per GPa, is rough.", "The remaining notes are on the crystal's structure and ground state.", "In a crystal of molecules, the gap in r²SCAN+rVV10 was typically 35 to 45% narrower than by G₀W₀ in our tests."], "caution": "Some of these results are doubtful; see the notes after them.", "values": {"gap_slope_with_pressure_meV_per_GPa": -97.2, "gap_slope_with_log_volume_eV": 0.97, "least_direct_gap_slope_with_log_volume_eV": 0.94, "hydrostatic_bulk_modulus_GPa": 10.0}, "structure": {"cell": {"a": 16.202, "b": 5.903, "c": 11.077, "beta": 111.15}, "sites": [["C", "4c", 0.0725, 0, 0.3614], ["C", "4c", 0.0869, 0.6193, 0.4375], ["C", "4c", 0.0936, 0.619, 0.1761], ["C", "4c", 0.117, 0.3113, 0.8587], ["C", "4c", 0.1223, 0.1255, 0.9386], ["C", "4c", 0.1572, 0.3042, 0.7671], ["C", "4c", 0.1625, 0.7409, 0.2893], ["C", "4c", 0.1676, 0.9327, 0.9254], ["C", "4c", 0.2027, 0.111, 0.7532], ["C", "4c", 0.2067, 0.9249, 0.8324], ["C", "4c", 0.2504, 0.6082, 0.343], ["H", "4c", 0.0088, 0.9644, 0.2837], ["H", "4c", 0.0216, 0.5772, 0.3652], ["H", "4c", 0.0328, 0.7185, 0.137], ["H", "4c", 0.0584, 0.0524, 0.4467], ["H", "4c", 0.0773, 0.6753, 0.5255], ["H", "4c", 0.0775, 0.4535, 0.2055], ["H", "4c", 0.0821, 0.4628, 0.8681], ["H", "4c", 0.0918, 0.132, 1.0112], ["H", "4c", 0.1056, 0.1392, 0.3326], ["H", "4c", 0.1187, 0.5911, 0.0983], ["H", "4c", 0.1281, 0.4686, 0.4583], ["H", "4c", 0.1538, 0.4509, 0.7063], ["H", "4c", 0.1742, 0.7882, 0.9886], ["H", "4c", 0.179, 0.9031, 0.2554], ["H", "4c", 0.2082, 0.1999, 0.5701], ["H", "4c", 0.2165, 0.8521, 0.537], ["H", "4c", 0.2419, 0.7747, 0.8219], ["O", "4c", 0.2358, 0.3849, 0.3769], ["N", "4c", 0.1308, 0.8022, 0.395]], "relaxed_in": "r²SCAN+rVV10", "starting_structure": "a measured one from the Crystallography Open Database"}, "ground_state": {"method": "r²SCAN+rVV10", "program": "dft", "energy_above_hull_meV_per_atom": 135, "band_gap_eV": 4.0, "magnetic_order": "none"}, "notes_on_the_results": {"notes": ["With 2% less and more volume (steps of 0.02 in ln V), and the shape and atoms relaxed, the pressure changes by +0.22 and −0.18 GPa, which is a bulk modulus of 10.0 GPa. Each 1% of volume changes a by 0.34%, b by 0.39% and c by 0.24%, and the angles too.", "The r²SCAN+rVV10 gap changes by −19 meV when squeezed and by +20 meV when stretched, so dE/d ln V is 0.97 eV and dE/dP is −97.2 meV per GPa.", "The least direct gap changes by −18 meV when squeezed and by +19 meV when stretched, so its dE/d ln V is 0.94 eV and its dE/dP is −94.0 meV per GPa.", "A slope of under 1 eV in the volume is within the method's error, so even its sign is unsure.", "The remaining notes are on the crystal's structure and ground state.", "Its volume ends 7% smaller than in the measured structure from which it began. The calculation leaves out thermal and zero-point expansion."]}, "run_times": {"this_property": ["r²SCAN+rVV10 relaxation in a fixed cell, 9 runs (60 atoms, 100 k-points): from 31 s (1 step) to 2.6 min (9 steps) on 16 vCPUs, summing to 13 min.", "r²SCAN+rVV10 single point with band energies, 3 runs (60 atoms, 24 k-points, bands at 27 k-points): 17 to 24 s each on 16 vCPUs (Intel Xeon), summing to 63 s.", "Together these used 3.7 vCPU-hours."]}}